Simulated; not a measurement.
{"formula": "Cs2NaCoO4", "space_group": "P2_1/m", "property": "Bader charges", "method": {"name": "r²SCAN+U (U = 2.3 eV on Co), with Bader's analysis of the density", "program": "our DFT code", "known_error": "In our tests on over 100 crystals, our DFT code's and VASP's mean charges of an element differed by 0.01 e in the median, and by about 0.3 e at most, in perchlorates, where our DFT code's match a calculation with all the electrons."}, "notes": ["A Bader charge is not an oxidation state: in a salt it's usually smaller, and in an alloy it also counts how the atoms share the space.", "Our own script averages the atoms' charges, and gives any maximum of the density on a bond between two like atoms of a non-metal or metalloid to those atoms.", "The remaining notes are on the crystal's structure and ground state.", "In a compound of low-spin Fe, Co or Ni without moments, the gap in r²SCAN+U can be too wide as well as too narrow."], "structure": {"cell": {"a": 6.026, "b": 6.115, "c": 8.188, "beta": 92.47}, "sites": [["Cs", "2e", 0.1473, 0.25, 0.1814], ["Cs", "2e", 0.699, 0.25, 0.4935], ["Na", "2e", 0.629, 0.25, 0.9719], ["Co", "2e", 0.2091, 0.25, 0.7584], ["O", "2e", 0.1995, 0.25, 0.5535], ["O", "2e", 0.9492, 0.25, 0.8279], ["O", "4f", 0.3498, 0.0288, 0.8329]], "relaxed_in": "r²SCAN+U (U = 2.3 eV on Co)", "starting_structure": "a guess, made by putting other elements into another crystal's structure, and relaxing or resizing it with learned potentials"}, "values": {"mean_charges_e": {"Cs": 0.85, "Na": 0.88, "Co": 1.61, "O": -1.05}, "mean_basin_volumes_Å3": {"Cs": 33.1, "Na": 8.4, "Co": 8.0, "O": 17.0}}, "ground_state": {"method": "r²SCAN+U", "program": "our DFT code", "energy_above_hull_meV_per_atom": 45, "magnetic_order": "none"}, "run_times": {"this_property": ["Our DFT code, r²SCAN+U single point with Bader charges (16 atoms, 120 k-points): 18 s on 16 vCPUs (Intel Xeon)."]}}